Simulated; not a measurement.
{"formula": "CoP2O6", "space_group": "C2/c", "property": "magnetic ground state among collinear orders", "method": {"name": "r²SCAN+U (U = 2.3 eV on Co)", "program": "dft", "known_error": "On oxides and halides with a U in our tests, it told rightly whether a magnet has a net moment or is an antiferromagnet in 158 of 184, missed measured ordered moments by 0.3 μB on average, and gave an order to 10 of 11 that really have none. Its competing phases and elements may have used one too. Put on one zero, their energies agreed within 0.13 meV per atom in nine of ten, but about one magnetic run in fifty ended in another state."}, "notes": ["The moments are spins alone, and a site's is that within a sphere whose radius is about 0.4 of its atom's shortest bond.", "A label such as Co1 counts that element's sites, in the structure's order.", "In our tests on oxides, the gap in r²SCAN with a U missed measured ones by 0.5 eV on average, and was about as often too wide as too narrow."], "caution": "Some of these results are doubtful; see the notes after them.", "values": {"magnetic_order": "ferrimagnetic", "kind_of_order_is_decided_in_this_method": false, "net_moment_μB_per_formula_unit": 1.5, "magnetisation_T": 0.16, "site_moments_μB": {"Co1": [2.63, -2.63], "Co2": 2.64, "O2": [0.04, 0.0], "O5": [0.04, 0.0]}, "list_of_orders": [{"order": "spins opposed in none of the Co1–Co2 pairs at 3.25 Å, all of the Co2–Co2 pairs at 5.06 Å, none of the Co1–Co1 pairs at 5.61 Å and all at 6.49 Å", "energy_meV_per_magnetic_atom": -1.3}, {"order": "the ground state's order (spins opposed in half of the Co1–Co2 pairs at 3.25 Å, none of the Co2–Co2 pairs at 5.06 Å, all of the Co1–Co1 pairs at 5.61 Å and all at 6.49 Å)", "energy_meV_per_magnetic_atom": -0.5}, {"order": "spins opposed in half of the Co1–Co2 pairs at 3.25 Å, none of the Co2–Co2 pairs at 5.06 Å, none of the Co1–Co1 pairs at 5.61 Å and all at 6.49 Å", "energy_meV_per_magnetic_atom": -0.5}, {"order": "parallel spins", "energy_meV_per_magnetic_atom": 0}, {"order": "spins opposed in all of the Co1–Co2 pairs at 3.25 Å, all of the Co2–Co2 pairs at 5.06 Å, none of the Co1–Co1 pairs at 5.61 Å and all at 6.49 Å", "energy_meV_per_magnetic_atom": 0.4}]}, "structure": {"cell": {"a": 11.808, "b": 8.31, "c": 9.961, "beta": 118.6}, "sites": [["Co", "4c", 0.25, 0.25, 0], ["Co", "4e", 0, 0.5527, 0.25], ["P", "8f", 0.009, 0.2372, 0.4764], ["P", "8f", 0.1964, 0.0077, 0.6957], ["O", "8f", 0.0348, 0.3795, 0.408], ["O", "8f", 0.0477, 0.2574, 0.917], ["O", "8f", 0.0793, 0.113, 0.1558], ["O", "8f", 0.1406, 0.1387, 0.5622], ["O", "8f", 0.201, 0.4197, 0.8239], ["O", "8f", 0.2329, 0.0791, 0.846]], "relaxed_in": "r²SCAN+U (U = 2.3 eV on Co)", "starting_structure": "a measured one from the Crystallography Open Database"}, "ground_state": {"method": "r²SCAN+U", "program": "dft", "energy_above_hull_meV_per_atom": 0}, "notes_on_the_results": {"notes": ["By their coarse meshes of k-points, the list's energies can be several meV off.", "The magnetic order is undecided, since the lowest states are too close to rank with confidence. One of them has opposed spins and no net moment, and the values are for another. Spins are opposed in half of the Co1–Co2 pairs at 3.25 Å.", "No state is clearly lower than this one, of those found from ten collinear starts. The list's distances and energies, per Co, are from rougher runs with fewer k-points, on the structure relaxed from parallel spins. With the full k-points, and relaxed only where that promised a gain, this state lies 0.5 meV per Co below parallel spins. Relaxing this order promised next to no gain, so its structure is the one to which the parallel start relaxed. In the rougher runs, an opposed order at +0.4 meV per Co has a gap in r²SCAN+U that is 0.17 eV wider than parallel spins'. The list leaves out further states, from −0.5 up.", "The electrons with a U may settle in several states, and this is the lowest that a search found in this cell."]}}